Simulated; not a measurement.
{"formula": "C6H14Bi2I8N2O4S2", "space_group": "P2_1", "property": "Bader charges", "method": {"name": "r²SCAN+rVV10, with Bader's analysis of the density", "program": "our DFT code", "known_error": "In our tests on over 100 crystals, our DFT code's and VASP's mean charges of an element differed by 0.01 e in the median, and by about 0.3 e at most, in perchlorates, where our DFT code's match a calculation with all the electrons."}, "notes": ["Sites are numbered by element in the order of the structure's list, and are given only where an element's atoms differ by 0.05 e or more.", "A Bader charge is not an oxidation state: in a salt it's usually smaller, and in an alloy it also counts how the atoms share the space.", "Our own script averages the atoms' charges, and gives any maximum of the density on a bond between two like atoms of a non-metal or metalloid to those atoms.", "The values leave out spin–orbit coupling.", "The remaining notes are on the crystal's structure and ground state.", "Without spin–orbit coupling, the gap in r²SCAN+rVV10 of a compound of Pb, Bi or Po can be far wider than the real one, as it is in PbTe and Bi₂Te₃.", "With spin–orbit coupling a gap in r²SCAN+rVV10 is usually too narrow, so it needn't be nearer the real one than the gap without."], "caution": "The crystal's structure or ground state is in some doubt; see the notes after the results.", "values": {"mean_charges_e": {"N": -1.12, "H": 0.35, "Bi": 1.19, "C": 0.64, "O": -1.24, "S": -0.01, "I": -0.48}, "charges_of_unlike_sites_e": {"H1": 0.48, "H2": 0.48, "H3": 0.47, "H4": 0.49, "H5": 0.67, "H6": 0.47, "H7": 0.47, "H8": 0.13, "H9": 0.1, "H10": 0.1, "H11": 0.11, "H12": 0.1, "H13": 0.12, "H14": 0.67, "C1": 0.29, "C2": 1.73, "C3": -0.12, "C4": 1.73, "C5": 0.3, "C6": -0.11, "I1": -0.51, "I2": -0.49, "I3": -0.51, "I4": -0.55, "I5": -0.45, "I6": -0.48, "I7": -0.42, "I8": -0.42}, "mean_basin_volumes_Å3": {"N": 12.4, "H": 4.2, "Bi": 24.8, "C": 6.8, "O": 17.4, "S": 25.5, "I": 51.0}}, "structure": {"cell": {"a": 12.246, "b": 7.697, "c": 15.203, "beta": 92.94}, "sites": [["N", "2a", 0.1036, 0.0015, 0.4083], ["N", "2a", 0.2081, 0.5902, 0.0105], ["H", "2a", 0.0578, 0.9282, 0.3632], ["H", "2a", 0.0703, 0.1239, 0.4093], ["H", "2a", 0.0966, 0.9486, 0.4701], ["H", "2a", 0.139, 0.5464, 0.0398], ["H", "2a", 0.1628, 0.2858, 0.2286], ["H", "2a", 0.2276, 0.5004, 0.9638], ["H", "2a", 0.1884, 0.7063, 0.9791], ["H", "2a", 0.2685, 0.0554, 0.4427], ["H", "2a", 0.2691, 0.7458, 0.4207], ["H", "2a", 0.3133, 0.8866, 0.0731], ["H", "2a", 0.3441, 0.8412, 0.3376], ["H", "2a", 0.3686, 0.7925, 0.1714], ["H", "2a", 0.3764, 0.5896, 0.0463], ["H", "2a", 0.3577, 0.3313, 0.2344], ["Bi", "2a", 0.2498, 0.0935, 0.8149], ["Bi", "2a", 0.2901, 0.591, 0.6573], ["C", "2a", 0.2205, 0.0075, 0.3848], ["C", "2a", 0.2361, 0.1364, 0.3112], ["C", "2a", 0.2623, 0.8275, 0.3619], ["C", "2a", 0.2853, 0.4615, 0.1437], ["C", "2a", 0.2994, 0.6076, 0.0784], ["C", "2a", 0.3005, 0.7856, 0.1223], ["O", "2a", 0.1468, 0.2155, 0.2828], ["O", "2a", 0.1985, 0.3812, 0.1437], ["O", "2a", 0.3278, 0.1597, 0.2853], ["O", "2a", 0.3703, 0.4371, 0.1965], ["S", "2a", 0.1742, 0.7032, 0.2854], ["S", "2a", 0.1723, 0.8437, 0.1705], ["I", "2a", 0.0803, 0.9776, 0.9392], ["I", "2a", 0.111, 0.4259, 0.7889], ["I", "2a", 0.125, 0.9065, 0.6453], ["I", "2a", 0.1586, 0.4414, 0.5001], ["I", "2a", 0.3815, 0.749, 0.8388], ["I", "2a", 0.391, 0.2274, 0.9635], ["I", "2a", 0.4183, 0.2516, 0.6853], ["I", "2a", 0.4556, 0.7623, 0.559]], "relaxed_in": "r²SCAN+rVV10", "starting_structure": "a measured one from the Crystallography Open Database"}, "ground_state": {"method": "r²SCAN+rVV10", "program": "our DFT code", "energy_above_hull_meV_per_atom": 96, "magnetic_order": "none"}, "notes_on_the_results": {"notes": ["The remaining notes are on the crystal's structure and ground state.", "The ground state's band edges weren't searched for again with spin–orbit coupling, so its gap with that may be too wide."]}, "run_times": {"this_property": ["Our DFT code, r²SCAN+rVV10 single point with Bader charges (76 atoms, 32 k-points): 81 s on 16 vCPUs (AMD EPYC)."]}}